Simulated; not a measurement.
{"formula": "VO", "space_group": "Pmmn", "property": "relaxed structure and ground state", "method": {"name": "SCAN", "program": "VASP 6.6.1", "in_general": "The crystal is relaxed with density functional theory in VASP, a plane-wave PAW code, using SCAN, a meta-GGA functional, with spin. DFT starts from a learned potential's guess (PET-MAD or PET-OMat) where that lies near the starting structure, and from the starting structure too where the guess goes far. A few collinear magnetic orders are tried wherever a moment survives, and the relaxation keeps the starting symmetry unless such an order lowers it. All this is at 0 K, for perfectly ordered crystals, without zero-point energy, spin–orbit coupling, a Hubbard U or long-range dispersion forces. VASP gives the energies, forces and stresses, and our own optimiser moves the atoms and the cell, with the stress corrected for the finite cutoff.", "caveats": ["Real VO has many of both its V and its O sites empty. This is the ideal structure, with none empty."]}, "structure": {"origin_choice": 2, "cell": {"a": 3.148, "b": 4.249, "c": 2.911}, "sites": [["V", "2a", 0.25, 0.25, 0.2062], ["O", "2b", 0.25, 0.75, 0.2889]], "relaxed_in": "SCAN", "starting_structure": "a calculated one from the Materials Project", "before_relaxation": {"space_group": "Fm-3m", "cell": {"a": 4.419}, "sites": [["V", "4a", 0, 0, 0], ["O", "4b", 0.5, 0.5, 0.5]]}}, "values": {"volume_Å3_per_atom": 9.73, "density_g_per_cm3": 5.71, "formation_energy_eV_per_atom": -2.325, "band_gap_eV": 1.88, "least_direct_gap_eV": 2.1, "magnetic_order": "antiferromagnetic", "net_spin_moment_μB_per_formula_unit": 0.0, "largest_atomic_spin_moment_μB": 2.07}, "notes_on_the_results": {"notes": ["Relaxed VO: space group Pmmn, 4 atoms in the primitive cell, 9.73 Å³ per atom, 5.71 g/cm³", "The crystal began in space group Fm-3m with 2 atoms in the primitive cell, and lost some of that symmetry.", "Neighbours: V has 6 O (2 at 2.13, 2 at 2.14 and 2 at 2.15 Å) [VO₆ octahedron, angles 86 to 95°]. O has 6 V (2 at 2.13, 2 at 2.14 and 2 at 2.15 Å). The shortest V–V distance is 2.90 Å.", "Formation energy: −2.325 eV per atom, from bcc V (space group Im-3m, ferromagnetic in SCAN, unlike the real metal) and O₂ molecules.", "Magnetism: antiferromagnetic, with no net moment. Spins are opposed in all of the V–V pairs at 2.91 Å and in none at 3.15 Å. The spins form (001) layers 1.2 to 1.7 Å apart, two up and two down. In the usual cubic axes of the undistorted crystal, they are (110) layers. The pairs that O bridges at over 140° are V–O–V at 4.25 Å (167°), all parallel; and V–O–V at 4.29 Å (179°), all opposed. The moments within atomic spheres, whose radii are about 0.4 of each atom's shortest bond and so grow with it, are V ±2.07 μB.", "This is the lowest state found from nine collinear starts. On the structure relaxed from parallel spins, rougher runs with fewer k-points give the states these energies in meV per V, by the share of V–V pairs that are opposed: 2/3 at 3.08 Å and 1/3 at 4.36 Å, −381; 2/3 at 3.08 Å and none at 4.36 Å, −349; 7/12 at 3.08 Å and half at 4.36 Å, −338; this order (half at 3.08 Å and 2/3 at 4.36 Å), −316; half at 3.08 Å and all at 4.36 Å, −311; parallel, 0. With each relaxed and with the full k-points, this state lies 440 meV per V below parallel spins. The order that is lowest in the list was relaxed too, and ended clearly higher. The list leaves out further states, from −214 up. In the list, the state at 0 is a metal.", "By our own fit to the orders' energies, the V–V pairs at 3.08 Å favour opposed spins, yet this order has half of them parallel. So a non-collinear order, which this search leaves out, is likely to be lower on the undistorted crystal, although this order's distortion can make up for that.", "Band gap (SCAN): 1.88 eV, indirect. The least direct gap is 2.10 eV. That is in the zone of the magnetic cell, which is twice as large as the crystal's primitive cell and folds its bands."]}, "run_times": {"this_calculation": ["The learned potential PET-OMat, first guess at the structure, which DFT may not use (2 atoms): 6 s on 4 vCPUs (AMD EPYC).", "VASP, SCAN single point, 15 runs: from 20 s (2 atoms, 9×9×9 k-mesh, light settings) to 10 min (8 atoms, 240 k-points, spin-polarised) on 4 vCPUs, summing to 51 min.", "The learned potential PET-OMat, finite-difference Hessian to precondition DFT's relaxation, 11 runs: from 8 s (2 atoms) to 11 s (8 atoms) on 4 vCPUs, summing to 1.8 min.", "VASP, SCAN relaxation, 4 runs (spin-polarised): from 2.9 min (2 atoms, 13×13×13 k-mesh, 3 steps) to 7.4 min (4 atoms, 108 k-points, 5 steps) on 4 vCPUs, summing to 21 min.", "VASP, SCAN relaxation, 7 runs (spin-polarised): from 3.1 min (2 atoms, 17×17×17 k-mesh, 3 steps) to 12 min (8 atoms, 240 k-points, 3 steps) on 16 vCPUs, summing to 53 min.", "VASP, SCAN single point with band energies (8 atoms, 240 k-points, bands at 209 k-points, spin-polarised): 12 min on 16 vCPUs (AMD EPYC).", "Together these used 22 vCPU-hours."]}}